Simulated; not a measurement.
{"formula": "La3IrPt2Sn3", "space_group": "P-62m", "property": "band gap", "method": {"name": "HSE06, without phonons or spin–orbit coupling", "program": "dft", "known_error": "In our tests HSE06 closed several narrow gaps, of up to 0.3 eV, and an optical one of 0.75 eV. A zero can also be false where the real crystal has a lower symmetry."}, "values": {"band_gap_eV": 0.0, "band_gap_with_spin_orbit_eV": null}, "structure": {"cell": {"a": 7.663, "c": 4.184}, "sites": [["La", "3f", 0.4133, 0, 0], ["Ir", "1a", 0, 0, 0], ["Pt", "2d", "1/3", "2/3", 0.5], ["Sn", "3g", 0.7563, 0, 0.5]], "relaxed_in": "r²SCAN", "starting_structure": "a calculated one from the Open Quantum Materials Database"}, "ground_state": {"method": "r²SCAN", "program": "dft", "energy_above_hull_meV_per_atom": 0, "band_gap_eV": 0.0, "band_gap_with_spin_orbit_eV": 0.0, "magnetic_order": "none"}, "notes_on_the_results": {"notes": ["HSE06 with spin–orbit coupling wasn't run, since so plain a metal would have no gap with it either."]}, "run_times": {"this_property": ["HSE06 single point with band energies (9 atoms, 112 k-points, bands at 5 k-points): 56 s on 16 vCPUs (AMD EPYC)."]}}